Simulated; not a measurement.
{"formula": "Zr2IBr5", "space_group": "Amm2", "property": "Bader charges", "method": {"name": "r²SCAN+rVV10, with Bader's analysis of the density", "program": "our DFT code", "known_error": "In our tests on over 100 crystals, our DFT code's and VASP's mean charges of an element differed by 0.01 e in the median, and by about 0.3 e at most, in perchlorates, where our DFT code's match a calculation with all the electrons."}, "notes": ["A Bader charge is not an oxidation state: in a salt it's usually smaller, and in an alloy it also counts how the atoms share the space.", "Our own script averages the atoms' charges, and gives any maximum of the density on a bond between two like atoms of a non-metal or metalloid to those atoms.", "The values leave out spin–orbit coupling."], "caution": "The crystal's structure or ground state is in some doubt; see the notes after the results.", "values": {"mean_charges_e": {"Zr": 1.82, "I": -0.51, "Br": -0.63}, "mean_basin_volumes_Å3": {"Zr": 14.2, "I": 44.8, "Br": 36.9}}, "structure": {"cell": {"a": 6.295, "b": 11.693, "c": 7.031}, "sites": [["Zr", "4c", 0.2396, 0, 0], ["I", "2a", 0, 0, 0.347], ["Br", "2b", 0.5, 0, 0.6894], ["Br", "4d", 0, 0.1626, 0.8383], ["Br", "4e", 0.5, 0.1633, 0.1458]], "relaxed_in": "r²SCAN+rVV10", "starting_structure": "a calculated one from the Open Quantum Materials Database"}, "ground_state": {"method": "r²SCAN+rVV10", "program": "our DFT code", "energy_above_hull_meV_per_atom": 3, "magnetic_order": "none"}, "notes_on_the_results": {"notes": ["The remaining notes are on the crystal's structure and ground state.", "In r²SCAN+rVV10, a gap as narrow as this crystal's is often half the real one, or less."]}, "run_times": {"this_property": ["Our DFT code, r²SCAN+rVV10 single point with Bader charges (8 atoms, 160 k-points): 49 s on 4 vCPUs (Intel Xeon)."]}}